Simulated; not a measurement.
{"formula": "KAg3Cl4", "space_group": "I-42m", "property": "electric field gradients and quadrupole couplings", "method": {"name": "r²SCAN+rVV10", "program": "dft", "known_error": "In our tests on 74 crystals, 83 quadrupole couplings of various elements lay typically 10% from the measured ones, and within 25% four times in five, though small ones can be far off."}, "notes": ["The gradients are for atoms at rest. Vzz is the tensor's principal value of largest size. A coupling is the size of eQVzz/h, for the isotope's tabulated quadrupole moment Q (Stone, IAEA, INDC(NDS)-0833, 2021). A site's number counts its element's sites in the structure's order.", "The remaining notes are on the crystal's structure and ground state.", "r²SCAN+rVV10 puts Cu's and Ag's filled d levels too high, so such a compound's gap is typically 1 to 2 eV too narrow, and can close."], "caution": "Some of these results are doubtful; see the notes after them.", "structure": {"cell": {"a": 7.159, "c": 7.39}, "sites": [["K", "2a", 0, 0, 0], ["Ag", "2b", 0, 0, 0.5], ["Ag", "4d", 0, 0.5, 0.25], ["Cl", "8i", 0.22, 0.22, 0.3252]], "relaxed_in": "r²SCAN+rVV10", "starting_structure": "a calculated one from the Alexandria database"}, "values": {"sites": {"K": {"Vzz_1e21_V_per_m2": 0.4, "asymmetry": 0.0, "isotope": "39K", "quadrupole_coupling_size_MHz": 0.589, "highest_NQR_line_MHz": 0.295}, "Ag1": {"Vzz_1e21_V_per_m2": 4.42, "asymmetry": 0.0}, "Ag2": {"Vzz_1e21_V_per_m2": 13.9, "asymmetry": 0.0}, "Cl": {"Vzz_1e21_V_per_m2": -7.82, "asymmetry": 0.9, "Vzz_axis": "at 86° to its shortest bond (to Ag)", "isotope": "35Cl", "quadrupole_coupling_size_MHz": 15.4, "highest_NQR_line_MHz": 8.69}}}, "ground_state": {"method": "r²SCAN+rVV10", "program": "dft", "energy_above_hull_meV_per_atom": 43, "magnetic_order": "none"}, "notes_on_the_results": {"notes": ["By Löwdin's projections, Cl's p orbital along the axis of Vzz holds 1.95 electrons, and the two across it 1.85 each on average. These counts move charge from anions to cations, so they compare only between sites with like neighbours, and to about 0.03 electron. In our tests an imbalance of under 0.2 electron followed the gradient poorly.", "Where the asymmetry is near 1, Vzz's sign and axis say little."]}, "run_times": {"this_property": ["r²SCAN+rVV10 single point with electric field gradients (8 atoms, 192 k-points): 20 s on 4 vCPUs (Intel Xeon).", "r²SCAN+rVV10 single point (8 atoms, 192 k-points): 25 s on 4 vCPUs (Intel Xeon).", "Together these used 3.0 vCPU-minutes."]}}